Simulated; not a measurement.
{"formula": "Sc2CrZrS6", "space_group": "R3", "property": "electric field gradients and quadrupole couplings", "method": {"name": "r²SCAN", "program": "dft", "known_error": "In our tests on 74 crystals, none a known magnet or with a U, 83 quadrupole couplings lay typically 10% from the measured ones, but small ones can be far off, and in four salts with nearly degenerate d orbitals Fe's Mössbauer splittings were mostly 1.6 to 3 times too large."}, "notes": ["The gradients are for atoms at rest. Vzz is the tensor's principal value of largest size. A coupling is the size of eQVzz/h, for the isotope's tabulated quadrupole moment Q (Stone, IAEA, INDC(NDS)-0833, 2021). A site's number counts its element's sites in the structure's order.", "The gradients are those of the magnetic state, whose order, uneven filling of the orbitals or slight distortion can give a site a gradient or an asymmetry that the structure's symmetry forbids. Where it makes a site's atoms differ, the largest is given. An NQR line leaves out the hyperfine field of that order, which would split it.", "The remaining notes are on the crystal's structure and ground state.", "Without a U, r²SCAN can turn an insulating sulfide or selenide with moments into a metal, as r²SCAN did GaV₄S₈ in our tests, though most such metals had no gap in HSE06 either.", "r²SCAN can give a metal moments that are too large, or that the real one lacks, and can choose the wrong order."], "caution": "Some of these results are doubtful; see the notes after them.", "values": {"sites": {"Sc1": {"Vzz_1e21_V_per_m2": -0.31, "asymmetry": 0.0, "Vzz_axis": "along c", "isotope": "45Sc", "quadrupole_coupling_size_MHz": 1.63, "highest_NQR_line_MHz": 0.35}, "Sc2": {"Vzz_1e21_V_per_m2": 0.08, "asymmetry": 0.0, "Vzz_axis": "along c", "isotope": "45Sc", "quadrupole_coupling_size_MHz": 0.445, "highest_NQR_line_MHz": 0.095}, "Cr": {"Vzz_1e21_V_per_m2": -0.09, "asymmetry": 0.0, "isotope": "53Cr", "quadrupole_coupling_size_MHz": 0.337, "highest_NQR_line_MHz": 0.168}, "Zr": {"Vzz_1e21_V_per_m2": -0.62, "asymmetry": 0.0, "isotope": "91Zr", "quadrupole_coupling_size_MHz": 2.63, "highest_NQR_line_MHz": 0.789}, "S1": {"Vzz_1e21_V_per_m2": -3.88, "asymmetry": 0.94, "isotope": "33S", "quadrupole_coupling_size_MHz": 6.52, "highest_NQR_line_MHz": 3.71}, "S2": {"Vzz_1e21_V_per_m2": -3.69, "asymmetry": 0.79, "isotope": "33S", "quadrupole_coupling_size_MHz": 6.19, "highest_NQR_line_MHz": 3.4}}}, "structure": {"cell": {"a": 6.364, "c": 17.548}, "sites": [["Sc", "3a", 0, 0, 0], ["Sc", "3a", 0, 0, 0.5002], ["Cr", "3a", 0, 0, 0.1893], ["Zr", "3a", 0, 0, 0.6899], ["S", "9b", 0.0232, 0.3466, 0.262], ["S", "9b", 0.0304, 0.6748, 0.7651]], "relaxed_in": "r²SCAN", "starting_structure": "a calculated one from the Alexandria database"}, "ground_state": {"method": "r²SCAN", "program": "dft", "energy_above_hull_meV_per_atom": 67, "magnetic_order": "ferromagnetic"}, "notes_on_the_results": {"notes": ["At Cr, Zr, S1 and S2, a coarser mesh of k-points may change the gradient by up to a quarter, or by 0.04 × 10²¹ V/m² where it is small.", "Where the asymmetry is near 1, Vzz's sign and axis say little.", "The remaining notes are on the crystal's structure and ground state.", "The Cr ions lie on a symmetry axis and, by a rough count from the net moment, may have their d level partly filled. Uniform strains that split it led to no clearly lower state, but no run started from a Jahn–Teller distortion that alternates from ion to ion. So r²SCAN could have missed a gap that needs such a distortion, or an order of the orbitals or charges."]}, "run_times": {"this_property": ["r²SCAN single point with electric field gradients, 2 runs (10 atoms, spin-polarised): 59 s (10×10×10 k-mesh) and 99 s (13×13×13 k-mesh) on 16 vCPUs (AMD EPYC)."]}}